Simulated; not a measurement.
{"formula": "Mg3Cr2Al18", "space_group": "Fd-3m", "property": "electron–phonon coupling and superconductivity", "method": {"name": "An attempt at harmonic phonons and their coupling to the electrons by linear response in r²SCAN, without spin–orbit coupling, and then at the isotropic Eliashberg equations, with an assumed μ* of 0.13, the conventional value (arXiv:cond-mat/9604124), which we take at the phonons' root mean square energy", "program": "dft", "known_error": "In our tests on 39 superconductors it gave 0.3 to 5.5 times the measured transition temperature, and typically 1.3 times, on 20 its λ was typically 1.5 times the value inferred from experiment, and a few metals that hardly superconduct, or don't, got transitions of up to 12 K."}, "notes": ["The remaining notes are on the crystal's structure and ground state.", "r²SCAN can give a metal moments that are too large, or that the real one lacks, and can choose the wrong order."], "caution": "Some of these results are doubtful; see the notes after them.", "structure": {"origin_choice": 2, "cell": {"a": 14.408}, "sites": [["Mg", "8a", 0.125, 0.125, 0.125], ["Mg", "16c", 0, 0, 0], ["Cr", "16d", 0.5, 0.5, 0.5], ["Al", "48f", 0.4879, 0.125, 0.125], ["Al", "96g", 0.058, 0.058, 0.3263]], "relaxed_in": "r²SCAN", "starting_structure": "a calculated one from the Materials Project"}, "values": {"electron_phonon_coupling_lambda": null, "superconducting_temperature_K": null}, "ground_state": {"method": "r²SCAN", "program": "dft", "energy_above_hull_meV_per_atom": 0, "magnetic_order": "ferromagnetic"}, "notes_on_the_results": {"notes": ["No value is given. The ground state has moments, which a run in PBEsol didn't keep, and this calculation is of the crystal without them.", "The run's numbers follow all the same. They may be far off.", "The DFT code relaxed the crystal again in r²SCAN, where its volume is 0.9% smaller. Linear response gave its harmonic phonons and their coupling to the electrons, on a mesh that stands for a supercell 14 Å wide. The electrons' smearing of 0.4 eV, with which the phonons were calculated, can hide a weak charge-density wave. For the sums over the Fermi surface, the phonons and their coupling were interpolated onto a much denser mesh.", "Coupling: λ = 0.24, with 0.31 states per eV per atom at r²SCAN's Fermi level. The phonons that couple have a logarithmic mean of 25.4 meV and a root mean square of 29.4 meV, so λ⟨ω²⟩ = 205 meV². That product goes inversely as the mass of the atoms that move, so it weighs light atoms most, and compares the strength of scattering only between crystals of like masses. The highest phonon is 50.7 meV.", "Phonons under 28.1 meV give half of λ. By wavevector, the 44% of the zone that couples most strongly gives half. The three lowest of the 138 branches give 7%. By the atoms that move, Mg gives 0.03, Cr gives 0.03 and Al gives 0.18.", "Transition: the isotropic Eliashberg equations give none down to 0.1 K with an assumed repulsion of μ* = 0.13, or even 0.10.", "The coupling makes the electrons 1 + λ = 1.24 times as heavy, and with that their heat capacity over the temperature is γ = 21.01 mJ/(mol K²) per formula unit. The bands alone give a plasma energy of E = 1.8 eV and a Fermi speed of v = 0.25 × 10⁶ m/s, in the mean over directions. With no isotropic transition, no gap, penetration depth or coherence length is given.", "With an eighth of the points on the mesh for the Fermi surface, λ comes out 8% lower. That is usually mostly the coarser mesh's own error, and no error bar. The density of states on the mesh for the Fermi surface is 9% below the converged one, so λ is probably about as much too low. The figure that is given for the states at the Fermi level is the converged one, and not the mesh's. There were 2 runs, in which the phonons' mesh, the k-points and the Fermi surface's mesh stood for supercells of the following widths. At 14, 29 and 86 Å, the Fermi surface wasn't well resolved, and λ was 0.22. The run at 14, 29 and 115 Å gave this result. The phonons' own mesh wasn't refined. At q = (0.5, 0.5, 0.5) in the reciprocal axes of the cell that is given, where a distortion would double the primitive cell, the phonons are merely interpolated, so an instability there could be missed. The usual correction of the interpolated phonons, from a finer mesh of k-points, couldn't be had, so they are interpolated plainly, which can put λ a fifth or more off."]}, "run_times": {"this_property": ["r²SCAN single point (46 atoms, 16 k-points): 13 s on 4 vCPUs (Intel Xeon).", "r²SCAN single point (46 atoms, 5×5×5 k-mesh): 11 s on 16 vCPUs (Intel Xeon).", "r²SCAN relaxation, 2 runs (46 atoms): 10 s (4×4×4 k-mesh, 4 steps) and 19 s (3×3×3 k-mesh, 5 steps) on 16 vCPUs (Intel Xeon).", "r²SCAN DFPT electron–phonon coupling with its ground state, Boltzmann resistivity and Eliashberg equations, 2 runs (46 atoms, 32 k-points, 4-point q-mesh): 1.7 h (864-point fine k- and q-mesh) and 2.2 h (2,048-point fine k- and q-mesh) on 60 vCPUs (Intel Xeon).", "Together these used 237 vCPU-hours."]}}